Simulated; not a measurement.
{"formula": "NiPd8Al2", "space_group": "Immm", "property": "orbital make-up of the electronic states", "method": {"name": "r²SCAN, with Löwdin's projections of the states", "program": "our DFT code", "known_error": "In our tests on 61 crystals, our DFT code and VASP agreed within 0.05 eV on a centre and 1 point on a share nine times in ten, but another choice of orbitals often changes a share by 10 to 60% of itself, and typically moves a centre by 0.1 eV, or by 0.3 for an early metal's d and 0.7 for a metal's p."}, "notes": ["Our DFT code projects the states on free atoms' orbitals, made orthogonal by Löwdin's method, and our own script averages over energy, so counts and shares are approximate.", "A shell's centre is the mean energy of the middle 80% of its filled states, over all its element's atoms, and its marks are the means around their 10% and 90% points. Its count includes its share of the bonds, so a formally empty shell has one too.", "Energies are from the Fermi level, and states are counted down to −12 eV, or −17 for Al 3p. A shell may have gaps between its marks, so its centre is a mean and needn't be a level. Weight in a distant band can pull a mark far out, and the centre too.", "Densities of states are of both spins, and are converged to about 5%, except beside narrow peaks and in dips. Those at the Fermi level are averaged over about 0.1 eV, so beside a steep edge they take in its tail.", "The rest of the states lies in shells that aren't named, such as most elements' outer s, or in no orbital, as between the atoms. Most metals' empty p shells aren't projected on, so their neighbours' counts and shares take in part of that weight.", "The remaining notes are on the crystal's structure and ground state.", "r²SCAN can give a metal moments that are too large, or that the real one lacks, and can choose the wrong order."], "caution": "The crystal's structure or ground state is in some doubt; see the notes after the results.", "structure": {"cell": {"a": 4.053, "b": 6.913, "c": 11.5}, "sites": [["Ni", "2a", 0, 0, 0], ["Pd", "4h", 0, 0.1914, 0.5], ["Pd", "4j", 0.5, 0, 0.1428], ["Pd", "8l", 0, 0.2799, 0.1588], ["Al", "4i", 0, 0, 0.3039]], "relaxed_in": "r²SCAN", "starting_structure": "a calculated one from the Alexandria database"}, "values": {"filled_shells": {"Ni 3d": {"electrons_per_atom": 8.6, "centre_eV": -2.18, "lower_mark_eV": -4.1, "upper_mark_eV": -0.7}, "Pd 4d": {"electrons_per_atom": 9.4, "centre_eV": -2.78, "lower_mark_eV": -4.8, "upper_mark_eV": -0.8}, "Al 3p": {"electrons_per_atom": 2.0, "centre_eV": -3.76, "lower_mark_eV": -5.7, "upper_mark_eV": -0.9}}, "states_at_the_fermi_level_per_eV_per_atom": 0.52, "mean_states_per_eV_per_atom_in_ranges_from_the_fermi_level": {"−1.5 to 0 eV": 1.3, "−0.3 to 0 eV": 0.67, "0 to 0.3 eV": 0.46, "0 to 1.5 eV": 0.35}, "shares_at_the_fermi_level_percent": {"Pd 4d": 52, "Ni 3d": 22, "Al 3p": 10, "the rest": 16}, "states_at_the_fermi_level_per_eV_per_atom_of_its_element": {"Ni 3d": 1.24, "Pd 4d": 0.38, "Al 3p": 0.3}}, "ground_state": {"method": "r²SCAN", "program": "our DFT code", "energy_above_hull_meV_per_atom": 58, "magnetic_order": "antiferromagnetic"}, "notes_on_the_results": {"notes": ["Within 1.5 eV of the Fermi level the density of states, per eV and atom and averaged over about 0.1 eV, is highest (1.78) at the lower end of that range. Within 1.5 eV of the Fermi level it is lowest (0.26) at +1.30 eV.", "The remaining notes are on the crystal's structure and ground state.", "In its magnetic order, a distortion shifts atoms by up to 0.01 Å, which is averaged out in the structure that is given."]}, "run_times": {"this_property": ["Our DFT code, r²SCAN single point with density of states (22 atoms, 9×9×9 k-mesh, 17×17×17 k-mesh for the density of states, spin-polarised): 14 min on 16 vCPUs (Intel Xeon)."]}}